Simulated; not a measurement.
{"formula": "ZrPd4Al3", "space_group": "R-3m", "property": "relaxed structure and formation energy", "method": {"name": "r²SCAN", "program": "dft", "known_error": "On alloys and other crystals with few anions or none in our tests, it missed measured formation enthalpies by 0.05 eV per atom and volumes by 1.5% on average. Its competing phases and elements may have used any of our builds. Put on one zero, their energies agreed within 0.13 meV per atom in nine of ten, but about one magnetic run in fifty ended in another state."}, "notes": ["A learned potential took the relaxation's first steps, and DFT finished it. No distortion of lower symmetry was looked for, except any that an order of spins or orbitals brings, so the crystal may be unstable against one.", "The hull is built from a list of measured and predicted phases of these elements, in the same method. Most of those were relaxed by a learned potential and then loosely by DFT, which in a few left the potential's cell as it was.", "In our tests the cohesive energies of 22 transition metals missed by 0.4 eV per atom on average, and a compound carries its elements' errors in proportion.", "The states at the Fermi level are averaged over about 0.1 eV.", "A label such as Pd1 counts that element's sites, in the structure's order.", "The formation energy is relative to ω-Zr (lower in r²SCAN than its usual form), fcc Pd (ferromagnetic in r²SCAN, unlike the real metal; the moments lower that metal by about 10 meV per Pd atom) and fcc Al.", "Our list of phases has no other structure of this formula, so none was compared."], "structure": {"cell": {"a": 4.3, "c": 23.39}, "sites": [["Zr", "3a", 0, 0, 0], ["Pd", "6c", 0, 0, 0.1303], ["Pd", "6c", 0, 0, 0.3941], ["Al", "3b", 0, 0, 0.5], ["Al", "6c", 0, 0, 0.2477]], "relaxed_in": "r²SCAN", "before_relaxation": {"source": "a calculated one from the Alexandria database", "space_group": "R-3m", "cell": {"a": 4.35, "c": 23.337}, "sites": [["Zr", "3a", 0, 0, 0], ["Pd", "6c", 0, 0, 0.1299], ["Pd", "6c", 0, 0, 0.393], ["Al", "3b", 0, 0, 0.5], ["Al", "6c", 0, 0, 0.2494]]}}, "values": {"formation_energy_eV_per_atom": -0.823, "energy_above_hull_meV_per_atom": 68, "cohesive_energy_eV_per_atom": 4.93, "band_gap_eV": 0.0, "states_at_fermi_level_per_eV_per_atom": 0.52, "unenhanced_sommerfeld_coefficient_mJ_per_K2_per_mol_of_atoms": 1.23, "density_g_per_cm3": 7.95, "volume_Å3_per_atom": 15.61, "magnetic_order": "none", "dimensions_of_bonding": 3, "is_polar": false, "nearest_neighbours_Å": {"Pd–Al": 2.48, "Zr–Pd": 2.86}, "neighbours": {"Zr": "8 Pd (6 at 2.86 and 2 at 3.05 Å) and 6 Al at 3.19 Å", "Pd1": "7 Al (3 at 2.62, 3 at 2.69 and 1 at 2.75 Å), 6 Pd (3 at 2.97 and 3 at 3.01 Å) and 1 Zr at 3.05 Å", "Pd2": "4 Al (1 at 2.48 and 3 at 2.55 Å), 3 Zr at 2.86 Å and 3 Pd at 2.97 Å", "Al1": "8 Pd (2 at 2.48 and 6 at 2.62 Å) [cube]", "Al2": "7 Pd (3 at 2.55, 3 at 2.69 and 1 at 2.75 Å), 3 Al at 3.12 Å and 3 Zr at 3.19 Å"}, "lowest_mixture_of_other_formulas": [{"formula": "PdAl", "space_group": "P2_13", "share_of_atoms": 0.472, "formation_energy_eV_per_atom": -0.926, "structure_is_from": "the Materials Project"}, {"formula": "Zr6Pd16Al7", "space_group": "Fm-3m", "share_of_atoms": 0.403, "formation_energy_eV_per_atom": -0.877, "structure_is_by_analogy": true}, {"formula": "ZrPdAl", "space_group": "P-62c", "share_of_atoms": 0.125, "formation_energy_eV_per_atom": -0.801, "structure_is_by_analogy": true}], "energy_above_that_mixture_meV_per_atom": 68}, "notes_on_the_results": {"notes": ["No lower state came from starting with parallel or opposed spins."]}, "run_times": {"relaxation_and_ground_state": ["The learned potential PET-MAD, first guess at the structure, which DFT may not use (8 atoms): 9 s on 4 vCPUs (AMD EPYC).", "r²SCAN single point, 7 runs: from 5 s (8 atoms, 256 k-points, light settings) to 14 s (16 atoms, 128 k-points, spin-polarised, light settings) on 4 vCPUs (AMD EPYC), summing to 70 s.", "r²SCAN single point, 2 runs (16 atoms, 128 k-points, spin-polarised, light settings): 12 to 13 s each on 16 vCPUs (AMD EPYC).", "r²SCAN relaxation (8 atoms, 338 k-points, 8 steps): 22 s on 4 vCPUs (AMD EPYC).", "r²SCAN single point with band energies (8 atoms, 392 k-points, bands at 180 k-points): 19 s on 4 vCPUs (AMD EPYC).", "Together these used 15 vCPU-minutes."]}}